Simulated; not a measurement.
{"formula": "Ag2Cr2RhS6", "space_group": "C2/m", "property": "orbital make-up of the electronic states", "method": {"name": "r²SCAN, with Löwdin's projections of the states", "program": "our DFT code", "known_error": "In our tests on 61 crystals, our DFT code and VASP agreed within 0.05 eV on a centre and 1 point on a share nine times in ten, but another choice of orbitals often changes a share by 10 to 60% of itself, and typically moves a centre by 0.1 eV, or by 0.3 for an early metal's d and 0.7 for a metal's p."}, "notes": ["Our DFT code projects the states on free atoms' orbitals, made orthogonal by Löwdin's method, and our own script averages over energy, so counts and shares are approximate.", "A shell's centre is the mean energy of the middle 80% of its filled states, over all its element's atoms, and its marks are the means around their 10% and 90% points. Its count includes its share of the bonds, so a formally empty shell has one too.", "Energies are from the Fermi level, and states are counted down to −12 eV, or −17 for Cr 3d and S 3p. A shell may have gaps between its marks, so its centre is a mean and needn't be a level. Weight in a distant band can pull a mark far out, and the centre too.", "Densities of states are of both spins, and are converged to about 5%, except beside narrow peaks and in dips. Those at the Fermi level are averaged over about 0.1 eV, so beside a steep edge they take in its tail.", "The rest of the states lies in shells that aren't named, such as most elements' outer s, or in no orbital, as between the atoms. Most metals' empty p shells aren't projected on, so their neighbours' counts and shares take in part of that weight.", "The remaining notes are on the crystal's structure and ground state.", "r²SCAN can give a metal moments that are too large, or that the real one lacks, and can choose the wrong order."], "caution": "The crystal's structure or ground state is in some doubt; see the notes after the results.", "values": {"filled_shells": {"Ag 4d": {"electrons_per_atom": 9.8, "centre_eV": -3.6, "lower_mark_eV": -5.0, "upper_mark_eV": -2.4}, "Cr 3d": {"electrons_per_atom": 4.7, "centre_eV": -2.39, "lower_mark_eV": -5.8, "upper_mark_eV": -0.7}, "Rh 4d": {"electrons_per_atom": 7.8, "centre_eV": -2.61, "lower_mark_eV": -5.2, "upper_mark_eV": -0.6}, "S 3p": {"electrons_per_atom": 4.6, "centre_eV": -3.24, "lower_mark_eV": -5.6, "upper_mark_eV": -0.9}}, "states_at_the_fermi_level_per_eV_per_atom": 0.13, "mean_states_per_eV_per_atom_in_ranges_from_the_fermi_level": {"−1.5 to 0 eV": 0.79, "−0.3 to 0 eV": 0.29, "0 to 0.3 eV": 0.17, "0 to 1.5 eV": 0.073}, "shares_at_the_fermi_level_percent": {"S 3p": 62, "Cr 3d": 27, "Rh 4d": 6, "Ag 4d": 2, "the rest": 4}, "states_at_the_fermi_level_per_eV_per_atom_of_its_element": {"Ag 4d": 0.013, "Cr 3d": 0.19, "Rh 4d": 0.083, "S 3p": 0.15}}, "structure": {"cell": {"a": 6.046, "b": 10.164, "c": 7.361, "beta": 101.45}, "sites": [["Ag", "4g", 0, 0.1587, 0], ["Cr", "4h", 0, 0.3487, 0.5], ["Rh", "2c", 0, 0, 0.5], ["S", "4i", 0.368, 0, 0.6929], ["S", "8j", 0.1239, 0.1685, 0.3249]], "relaxed_in": "r²SCAN", "starting_structure": "a calculated one from the Alexandria database"}, "ground_state": {"method": "r²SCAN", "program": "our DFT code", "energy_above_hull_meV_per_atom": 68, "magnetic_order": "ferromagnetic", "kind_of_order_is_decided_in_this_method": false}, "notes_on_the_results": {"notes": ["Within 1.5 eV of the Fermi level the density of states, per eV and atom and averaged over about 0.1 eV, is highest (1.21) at −1.45 eV. Unaveraged, it is under 0.002, as in a gap or a very light band, from about +0.53 to +1.23 eV.", "The remaining notes are on the crystal's structure and ground state.", "The magnetic order is undecided, since the lowest states are too close to rank with confidence.", "The ground state's bands, in r²SCAN, touch or overlap only slightly, and that functional can close a real gap."]}, "run_times": {"this_property": ["Our DFT code, r²SCAN single point with density of states (11 atoms, 245 k-points, 1,521-point k-mesh for the density of states, spin-polarised): 1.7 min on 16 vCPUs (AMD EPYC)."]}}